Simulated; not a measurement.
{"formula": "GdI", "space_group": "R-3m", "property": "plasma frequency and Fermi velocity", "method": {"name": "r²SCAN+rVV10", "program": "The DFT code and BoltzTraP2 26.3.1", "known_error": "In our tests on 28 metals, its plasma frequencies missed the measured ones by 13% in the median and were mostly too high, most of all in the magnets Fe and FeSn, at 1.7 and 2.6 times the measured."}, "notes": ["BoltzTraP2 interpolated the bands from 1116 irreducible k-points. The sums over the Fermi surface are at 300 K, without spin–orbit coupling. The plasma frequency is Drude's, unscreened. All electrons are taken to have one mean free path λ, which isn't calculated. Correlations that make electrons heavier are left out.", "These are the figures of the magnetic order that is given, and can change much with that order.", "The remaining notes are on the crystal's structure and ground state.", "Without a U, r²SCAN+rVV10 can turn an insulating oxide or halide with moments into a metal."], "caution": "Some of these results are doubtful; see the notes after them.", "structure": {"cell": {"a": 3.989, "c": 31.306}, "sites": [["Gd", "6c", 0, 0, 0.2097], ["I", "6c", 0, 0, 0.3895]], "relaxed_in": "r²SCAN+rVV10", "starting_structure": "a calculated one from the Alexandria database"}, "values": {"plasma_frequency_eV": 0.9, "rms_fermi_velocity_1e5_m_per_s": 2.48, "resistivity_times_mean_free_path_1e-16_ohm_m2": 171, "lowest_plasma_frequency_eV": 0.59, "highest_plasma_frequency_eV": 1.02, "resistivity_times_mean_free_path_along_best_axis_1e-16_ohm_m2": 150, "resistivity_times_mean_free_path_along_worst_axis_1e-16_ohm_m2": 238, "spin_polarisation_of_current_percent": 31}, "ground_state": {"method": "r²SCAN+rVV10", "program": "dft", "energy_above_hull_meV_per_atom": 29, "magnetic_order": "ferromagnetic", "kind_of_order_is_decided_in_this_method": false}, "notes_on_the_results": {"notes": ["The plasma frequency is 1.02 eV in the ab plane and 0.59 along c, with a root mean square of 0.90.", "The resistivity times λ is 150 × 10⁻¹⁶ Ω m² in the ab plane and 238 along c, with a harmonic mean of 171.", "The mean plasma frequency is 0.73 eV for the majority spin and 0.53 eV for the minority spin, which add in squares. In these sums the two spins have 0.04 and 0.14 states per eV and atom, with root-mean-square velocities of 4.23 and 1.65 × 10⁵ m/s. With one relaxation time, the current's spin polarisation is 31%, in favour of the majority spin.", "In this method it has few carriers, whose number rests on a slight overlap of the bands, so these figures are only rough.", "The remaining notes are on the crystal's structure and ground state.", "The crystal's relaxation began in space group C2/m with 4 atoms in the primitive cell, and ended within 0.03 Å of the higher symmetry of space group R-3m.", "The magnetic order is undecided, since the lowest states are too close to rank with confidence.", "r²SCAN+rVV10 can choose the wrong magnetic order in a metal."]}, "run_times": {"this_property": ["r²SCAN+rVV10 single point with band energies, 6 runs (4 atoms, 1,600 k-points, spin-polarised): from 40 s (bands at 164 k-points) to 81 s (bands at 558 k-points) on 16 vCPUs (Intel Xeon), summing to 6.0 min.", "BoltzTraP2, band interpolation and Boltzmann transport, 3 runs (4 atoms, 4 bands): from 4 s (164 irreducible k-points) to 8 s (1,116 irreducible k-points) on 4 vCPUs (AMD EPYC), summing to 16 s.", "Together these used 97 vCPU-minutes."]}}